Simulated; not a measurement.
{"molecule": "BHMe", "what": "The cross section and rate for the ionisation of hydrido(methyl)boron by electrons, with its polarisability, in the gas", "formula": "CH4B", "ligands": {"Me": "methyl"}, "about": "Each species is calculated as one molecule in vacuum, in its lowest form found. Molecules are chosen to fill series, and some have never been made.", "series": ["The ions of MHMe, in the gas", "The ions of BMeX, in the gas", "The ions of BHX, in the gas", "The ions of BHₙMe, in the gas", "The ions of BH₂₋ₙMeₙ, in the gas", "The ions of BHMeₙ, in the gas"], "method": {"structure": "The lowest form found of the neutral, a doublet, from starts that the learned potential OrbMol-v2 proposed. It was relaxed in ωB97X-D3(BJ), in PySCF.", "cross_section": "The binary-encounter-Bethe (BEB) model of Kim and Rudd (Phys. Rev. A 50, 3954), a formula with no fitted constant, on the binding and kinetic energies of Hartree–Fock orbitals from PySCF 2.15.1. Those are in def2-TZVP. The level with the largest share (100%) of the orbital that ωB97X-D3(BJ)'s ion lacks is moved to ωB97M-V's vertical ionisation energy, as is any that lies above that, and the others keep Hartree–Fock's energies, which are often too deep. The rates depend strongly on those levels, so they're rougher than the peak. It's the total over all the ions that a collision gives, but leaves out excitation followed by autoionisation. Orbitals of like energies are listed together.", "on_G₀W₀'s_levels": "The same sum, on ωB97X-D3(BJ)'s orbitals in that basis, with their binding energies from PySCF's G₀W₀ (density-fitted, by analytic continuation), and with no level moved. Each estimates a band of the photoelectron spectrum, without spin–orbit coupling, though beyond about 20 eV a real band often breaks up into satellites. Levels that DFT puts deeper than 40 eV only keep DFT's energies, and are marked so. A level's make-up is Löwdin's, in the free atoms' orbitals. Each spin has levels of its own, which only roughly stand for the ion's multiplets.", "dipole_and_polarisability": "ωB97M-V without its VV10 term, in PySCF, with all electrons in x2c-TZVPPall and diffuse functions. The polarisability is the electronic part alone, from the dipole in small static fields."}, "checks_against_measurements": ["On 13 measured peak cross sections of main-group molecules (etchants, CO2 and halides of Si, Ga, Ge and Sn), BEB on Hartree–Fock's levels is off by a mean of 1.54 Å² (20.6%), and it misses the limits that were set beforehand (20% in values, 50% in their differences, and 85% of those with the right sign). Its mean signed error is -9.8%, and its largest is 3.71 Å². Its differences between related molecules are 38% off, and 10 of the 11 that are clearly not zero have the right sign. On those 13, BEB on G₀W₀'s levels is off by 22.7%, and misses the limits too. On 7 more (alcohols, oxides of nitrogen and C2H2), which are too few to judge, the two are off by 12.5% and 20.6%, or 16.1% and 19.5% with a rough value for SiMe4.", "The rates, and the cross sections away from the peak, aren't checked.", "On 240 measured photoelectron bands up to 20 eV, of 50 small closed-shell molecules with no metal (matched in order), G₀W₀ is off by a mean of 0.24 eV (1.6%) and at most 1.0 eV, which passes the limit of 3% that was set beforehand. On 58 measured first bands of closed shells, many with heavy atoms, G₀W₀ is off by a mean of 0.15 eV (1.3%) and at most 0.5 eV, which passes the limit of 3% that was set beforehand. Radicals' aren't checked.", "On 16 measured polarisabilities (of hydrides, halides, three metallocenes and OsO4), ωB97M-V is off by a mean of 0.31 Å³ (3.6%), which passes the limit of 6% that was set beforehand, as do its trends. It had no case like this one, so this counts as unchecked."], "vertical_ionisation_energy_eV": {"ωB97M-V": 7.88, "PBE0-D3(BJ)": 8.11, "r²SCAN-D4": 8.17, "B2GP-PLYP-D3(BJ)": 7.99, "CCSD(T)": 7.99}, "Hartree–Fock_orbitals_[binding_eV,kinetic_eV,electrons]": [[8.7, 22.8, 1, "moved to the ionisation energy"], [13.2, 27.1, 1], [13.5, 27.4, 1], [15.1, 25.4, 3], [15.5, 25.0, 1], [16.7, 25.5, 1], [17.9, 26.5, 1], [26.1, 33.5, 2], [207.2, 296.8, 2], [305.0, 435.8, 2]], "BEB_cross_section_Å²": {"8 eV": 0.0171, "10 eV": 0.31, "12 eV": 0.575, "15 eV": 0.997, "20 eV": 2.27, "30 eV": 4.07, "50 eV": 5.41, "70 eV": 5.6, "100 eV": 5.33, "200 eV": 4.09, "500 eV": 2.34, "1000 eV": 1.41}, "its_peak": {"eV": 68, "Å²": 5.6}, "BEB_rate_coefficient_for_Maxwellian_electrons_m³_per_s": {"kT = 2 eV": {"value": 3.2e-16, "with_the_methods'_highest_and_lowest_ionisation_energies": [2.6e-16, 3.2e-16]}, "kT = 3 eV": {"value": 1.8e-15, "with_the_methods'_highest_and_lowest_ionisation_energies": [1.6e-15, 1.8e-15]}, "kT = 5 eV": {"value": 9.2e-15, "with_the_methods'_highest_and_lowest_ionisation_energies": [8.6e-15, 9.2e-15]}, "kT = 10 eV": {"value": 4.2e-14, "with_the_methods'_highest_and_lowest_ionisation_energies": [4.1e-14, 4.2e-14]}}, "on_G₀W₀'s_levels": {"G₀W₀_levels_[binding_eV,kinetic_eV,electrons,make-up]": [[8.2, 23.1, 1, "69% B 2p"], [12.7, 27.6, 1, "37% C 2p, 30% H 1s"], [13.0, 27.9, 1, "37% C 2p, 29% H 1s"], [14.6, 25.9, 3, "58% C 2p, 34% H 1s"], [14.9, 25.8, 1, "57% C 2p, 32% H 1s"], [16.0, 26.4, 1, "33% H 1s, 29% B 2s"], [16.7, 27.1, 1, "34% B 2s, 32% H 1s"], [23.2, 34.4, 2, "50% C 2s, 34% H 1s"], [187.0, 296.3, 2, "99% B 1s", "DFT's"], [279.2, 435.4, 2, "99% C 1s", "DFT's"]], "BEB_cross_section_Å²": {"10 eV": 0.245, "12 eV": 0.494, "15 eV": 0.987, "20 eV": 2.38, "30 eV": 4.29, "50 eV": 5.67, "70 eV": 5.86, "100 eV": 5.57, "200 eV": 4.27, "500 eV": 2.44, "1000 eV": 1.46}, "its_peak": {"eV": 67, "Å²": 5.86}, "BEB_rate_coefficient_for_Maxwellian_electrons_m³_per_s": {"kT = 2 eV": 2.7e-16, "kT = 3 eV": 1.7e-15, "kT = 5 eV": 9.2e-15, "kT = 10 eV": 4.4e-14}, "agreement": "Its first level, at 8.16 eV, is 4% above ωB97M-V's vertical ionisation energy. Its peak is 5% above that on Hartree–Fock's levels, and its rate at kT = 3 eV is 6% below theirs."}, "in_ωB97M-V": {"dipole_moment_D": 1.2, "mean_polarisability_Å³": 5.02}, "atoms_in_ωB97X-D3(BJ)_Å": "B 0.000 0.000 0.000; H 0.150 -0.702 -0.959; C 1.061 0.416 1.044; H 0.751 1.182 1.757; H 1.301 -0.496 1.612; H 1.998 0.723 0.562", "run_times": ["ωB97X-D3(BJ) relaxations of a neutral species, with its vibrations, and its single points in four functionals and with spin–orbit coupling, and its ions at that structure, its Hartree–Fock orbitals and its dipole in small fields, in PySCF (6 atoms): 201 s on 4 vCPUs (AMD EPYC).", "ωB97X-D3(BJ) single points of a neutral and its cation, with the neutral's Hartree–Fock orbitals and G0W0 levels, in PySCF (6 atoms): 10 s on 4 vCPUs (AMD EPYC)."]}